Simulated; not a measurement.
{"film": "borophosphosilicate glass with three B and two P to 14 Si", "gas": "H₂", "bond": "B–O", "reaction": "B–O + H₂ → B–H + H–O", "method": "Plane-wave PAW DFT in VASP 6.6.1, at Γ, in fixed periodic cells with one molecule and no spin. The learned potential PET-MAD, with D3(BJ), proposed paths from each bond's roomiest sides, chose the bonds that DFT repeats, and chose the optimiser's steps. r²SCAN+rVV10 converged every minimum and saddle on its own forces at 400 eV, and relaxed down both sides of each saddle. Vibrations, and the energies that an outcome or a doubt quotes, are also at those settings. The other energies are single points at those structures, at 600 eV and with harder PAW datasets for most non-metals, in r²SCAN+rVV10, r²SCAN, rev-vdW-DF2 and PBE0-D3(BJ), of which the last three may prefer other structures. The top and the products were also tried as a triplet and with opposed spins, in r²SCAN+rVV10.", "cells": "The film is modelled by 5 periodic cells, with no surface, which were chosen from 12 for a low energy and a wide gap. Each was built from chosen groups, with no dangling bond, by Wooten, Winer and Weaire's bond switching on our own rough springs, at a chosen 2.18 g/cm³, so its chemistry is assumed, and a deposited film has more defects. The learned potential PET-MAD-S 1.6 then relaxed each, with or without a brief anneal, and kept whichever of 40 or more local disturbances lowered it, and r²SCAN+rVV10 relaxed it to zero stress. This record uses 3 of them, with their atoms relaxed again in VASP.", "atoms_in_a_cell": {"Si": 28, "B": 6, "P": 4, "O": 75}, "check_against_measurements": "These reactions missed our check against the literature, which is thin, and covers only H₂O and H₂ at Si–O, Ge–O, Si–Si and Si–N. With zero-point energies, r²SCAN+rVV10's lowest energies of reaction were 0.5 to 1.6 eV under four measured enthalpies, in silica, a sodium silicate and amorphous silicon, with one sign right. That mean error of 1.1 eV, or 530% of their size, misses both our first mark of 35% and the looser 0.3 eV that replaced it. Looking afterwards, we found each measured value between our lowest and typical ones, so these quickly made cells' most strained bonds are probably weaker than those that such measurements see. Only two of three measured orders were right, as H₂ came out harder to free from silicon than from its nitride. Two barriers met their mark of 25% on average, which says little: H₂'s release from silicon was 36% too high, and SiO₂'s typical barrier for H₂O matched a value that a model only extrapolates from the growth of cracks.", "known_errors": "In 14 such reactions of small molecules, all four functionals put the top too low against CCSD(T), by 0.16 to 0.23 eV on average (12 to 18%). So their agreement doesn't bound the error, and a rate may be 10³ to 10⁴ times too high at 25 °C, though tunnelling would raise the true one. Their energies of reaction were 0.03 to 0.05 eV off (4 to 8%). At 26 bonds in films, none of them a sulphide or selenide, our second DFT code agreed in r²SCAN+rVV10 to about 0.01 eV (1 to 2%). So did a 2×2×2 mesh, but for In₂O₃ and silicon's Si–Si, where it was 0.05 to 0.08 eV higher (3 to 13%). The search can miss the molecule's lowest pose near a bond, which leaves a barrier too low. The rest is by the learned potential. In a cell twice as wide, tops moved by 0.05 eV on average (3%) and products by 0.08 eV (13%), mostly down. The choice of random bonds leaves a typical value unsure by about 0.2 eV (11% of a top, and 27% of an energy of reaction), and a lowest value depends on these cells' few most strained bonds. In eight cases of silicon's compounds with no metal, a search with twice the effort moved no lowest or median top or energy of reaction by over 0.07 eV (7% of their mean size).", "definitions": "The molecule H–Y splits across one of the film's bonds M–X, to give M–Y and X–H. Here M is B, X is O, and Y is the molecule's other H. Energies over the free gas include the strain of making room in a cell of fixed volume, which a surface would spare, and which can outweigh the bonds' own energies in a dense film or for a large molecule. The molecule reacts alone, inside the film. A second molecule, a surface, a charge or a radical can lower the barrier greatly. Other reactions, as where H goes to an atom that isn't bonded to M, weren't searched, and may be easier or end lower. These products too may lie lower once they have moved further apart. The top is the path's highest saddle, and the barrier counts from the lowest minimum found before it, which is usually the intact molecule near the bond or bound to M. Its way through the film to that minimum isn't included, and may be the slower step. The potential also proposed other forms of the molecule and of the products near the path's two ends, and the ways between those and the path weren't followed. The energy of reaction is that of the products' lowest form found. Where the film relaxed lower once the gas was taken away, energies count from that. Rates are for one bond, by harmonic transition-state theory, with no tunnelling or back reaction. Only the molecule, M, X and X's own H vibrate, none more softly than 60 cm⁻¹. A prefactor goes with the barrier as given, and so holds the zero-point term. The rate at 1 bar is the rate once there times the chance that a molecule is there, in equilibrium with an ideal gas, and free energies have each gas at 1 bar. The film needn't last at these temperatures.", "search": "The cells have 54 such bonds. The potential searched 24 at random, and 24 more whose tops or products were their cell's lowest in a quicker look at the rest. At the random ones it found a saddle at 24. Those counts aren't DFT's.", "summary_eV": {"the lowest top over the free gas": {"r²SCAN+rVV10": 0.85, "r²SCAN": 0.95, "rev-vdW-DF2": 0.87, "PBE0-D3(BJ)": 0.83, "note": "M and X stay bonded."}, "the barrier at the bond with the lowest top": {"r²SCAN+rVV10": 0.72, "r²SCAN": 0.71, "rev-vdW-DF2": 0.67, "PBE0-D3(BJ)": 0.69, "note": "M and X stay bonded."}, "the lowest energy of reaction": {"r²SCAN+rVV10": 0.38, "r²SCAN": 0.48, "rev-vdW-DF2": 0.42, "PBE0-D3(BJ)": 0.32}, "a typical top over the free gas": {"r²SCAN+rVV10": 2.12, "r²SCAN": 2.22, "rev-vdW-DF2": 2.08, "PBE0-D3(BJ)": 2.08, "note": "It's over 3 bonds. M and X stay bonded at 1 of them."}, "a typical barrier": {"r²SCAN+rVV10": 2.22, "r²SCAN": 2.23, "rev-vdW-DF2": 2.16, "PBE0-D3(BJ)": 2.19, "note": "It's over 3 bonds. M and X stay bonded at 1 of them."}, "a typical energy of reaction": {"r²SCAN+rVV10": 0.85, "r²SCAN": 0.95, "rev-vdW-DF2": 0.86, "PBE0-D3(BJ)": 0.8, "note": "It's over 3 bonds. M and X stay bonded at 1 of them."}}, "methods_agree_on": {"the sign of the lowest energy of reaction": true, "the sign of a typical energy of reaction": true, "the order of the bonds' tops": true, "the order of their energies of reaction": true}, "bonds": [{"cell": 1, "atoms_M_and_X": [29, 99], "chosen_for": "being typical", "outcome": "The path has one saddle.", "over_the_free_gas_and_the_bare_film_eV": {"before the top": {"r²SCAN+rVV10": -0.1, "r²SCAN": -0.02, "rev-vdW-DF2": -0.11, "PBE0-D3(BJ)": -0.12}, "top": {"r²SCAN+rVV10": 2.06, "r²SCAN": 2.15, "rev-vdW-DF2": 2.01, "PBE0-D3(BJ)": 2.02}, "products": {"r²SCAN+rVV10": 0.91, "r²SCAN": 1.01, "rev-vdW-DF2": 0.9, "PBE0-D3(BJ)": 0.88}}, "barrier_eV": {"r²SCAN+rVV10": 2.16, "r²SCAN": 2.16, "rev-vdW-DF2": 2.12, "PBE0-D3(BJ)": 2.14}, "r²SCAN+rVV10": {"zero-point_energies_to_add_eV": {"before the top": 0.06, "top": 0.14, "products": 0.25}, "top's_imaginary_wavenumber_with_the_rest_of_the_film_held_per_cm": 1269, "bare_film": {"M's_neighbours_Å": "O 1.35, O 1.36, O 1.38", "X's_neighbours_Å": "B 1.35, Si 1.62", "angles_at_X_from_M_degrees": [142], "distances_Å": {"M–X": 1.35}, "Bader_charges": {"M": 2.43, "X": -1.62}, "gap_at_Γ_eV": {"r²SCAN+rVV10": 5.78, "PBE0-D3(BJ)": 7.81}}, "before the top": {"distances_Å": {"M–X": 1.35, "M–Y": 4.2, "Y–H": 0.75, "X–H": 3.55}, "Bader_charges": {"M": 2.43, "X": -1.62, "Y": 0.01, "H": 0.0}, "Y's_neighbours_Å": "H 0.75", "gap_at_Γ_eV": {"r²SCAN+rVV10": 5.83, "PBE0-D3(BJ)": 7.86}}, "top": {"distances_Å": {"M–X": 1.59, "M–Y": 1.35, "Y–H": 1.06, "X–H": 1.22}, "Bader_charges": {"M": 2.37, "X": -1.51, "Y": -0.52, "H": 0.48}, "gap_at_Γ_eV": {"r²SCAN+rVV10": 5.73, "PBE0-D3(BJ)": 7.74}}, "products": {"distances_Å": {"M–X": 2.32, "M–Y": 1.19, "Y–H": 3.2, "X–H": 0.97}, "Bader_charges": {"M": 2.24, "X": -1.45, "Y": -0.62, "H": 0.66}, "Y's_neighbours_Å": "B 1.19", "gap_at_Γ_eV": {"r²SCAN+rVV10": 5.73, "PBE0-D3(BJ)": 7.77}}, "atoms_about_M_at_the_top_Å": "B(M) 0.00 0.00 0.00; H(Y) -0.73 0.34 -1.08; O 1.32 -0.22 -0.33; O -0.27 0.90 1.04; H(H) -1.14 -0.57 -0.73; O(X) -0.88 -1.31 0.19; P -1.42 1.79 1.61; Si 2.79 -0.03 0.34; Si -0.99 -2.94 0.05; O 0.68 1.43 -2.73; O -2.75 1.31 0.88; B 1.10 0.36 -3.44; O 0.37 -3.63 -0.45; O -1.26 3.03 -2.02; O -2.09 -3.09 -1.16; O -1.44 -3.55 1.46; O -2.16 0.27 -3.64", "rates": {"25 °C": {"log10_prefactor_per_s": 10.1, "log10_rate_once_there_per_s": -26.5, "log10_rate_at_1_bar_per_s": -29.7, "its_range_over_the_methods": [-31.2, -28.9], "free_energy_of_reaction_eV": 1.45}, "400 °C": {"log10_prefactor_per_s": 10.2, "log10_rate_once_there_per_s": -6.0, "log10_rate_at_1_bar_per_s": -9.6, "its_range_over_the_methods": [-10.3, -9.2], "free_energy_of_reaction_eV": 1.89}, "900 °C": {"log10_prefactor_per_s": 10.1, "log10_rate_once_there_per_s": 0.8, "log10_rate_at_1_bar_per_s": -2.8, "its_range_over_the_methods": [-3.2, -2.6], "free_energy_of_reaction_eV": 2.47}}}}, {"cell": 1, "atoms_M_and_X": [31, 52], "chosen_for": "low products", "outcome": "The path has one saddle. The products' lowest form is 0.27 eV under the path's own end.", "over_the_free_gas_and_the_bare_film_eV": {"before the top": {"r²SCAN+rVV10": -0.11, "r²SCAN": -0.02, "rev-vdW-DF2": -0.09, "PBE0-D3(BJ)": -0.11}, "top": {"r²SCAN+rVV10": 2.06, "r²SCAN": 2.16, "rev-vdW-DF2": 2.04, "PBE0-D3(BJ)": 2.04}, "products": {"r²SCAN+rVV10": 0.38, "r²SCAN": 0.48, "rev-vdW-DF2": 0.42, "PBE0-D3(BJ)": 0.32}}, "barrier_eV": {"r²SCAN+rVV10": 2.16, "r²SCAN": 2.17, "rev-vdW-DF2": 2.13, "PBE0-D3(BJ)": 2.15}, "r²SCAN+rVV10": {"zero-point_energies_to_add_eV": {"before the top": 0.07, "top": 0.14, "products": 0.25}, "top's_imaginary_wavenumber_with_the_rest_of_the_film_held_per_cm": 1287, "bare_film": {"M's_neighbours_Å": "O 1.36, O 1.37, O 1.38", "X's_neighbours_Å": "B 1.36, Si 1.61", "angles_at_X_from_M_degrees": [149], "distances_Å": {"M–X": 1.36}, "Bader_charges": {"M": 2.44, "X": -1.63}, "gap_at_Γ_eV": {"r²SCAN+rVV10": 5.78, "PBE0-D3(BJ)": 7.81}}, "before the top": {"distances_Å": {"M–X": 1.37, "M–Y": 3.18, "Y–H": 0.75, "X–H": 4.22}, "Bader_charges": {"M": 2.44, "X": -1.63, "Y": 0.03, "H": -0.03}, "Y's_neighbours_Å": "H 0.75", "gap_at_Γ_eV": {"r²SCAN+rVV10": 5.82, "PBE0-D3(BJ)": 7.85}}, "top": {"distances_Å": {"M–X": 1.6, "M–Y": 1.37, "Y–H": 1.06, "X–H": 1.21}, "Bader_charges": {"M": 2.37, "X": -1.51, "Y": -0.51, "H": 0.48}, "gap_at_Γ_eV": {"r²SCAN+rVV10": 5.74, "PBE0-D3(BJ)": 7.75}}, "products": {"distances_Å": {"M–X": 3.4, "M–Y": 1.19, "Y–H": 4.07, "X–H": 0.98}, "Bader_charges": {"M": 2.22, "X": -1.48, "Y": -0.6, "H": 0.66}, "Y's_neighbours_Å": "B 1.19", "other_bonds_changed": {"made": {"B–O": 1}}, "gap_at_Γ_eV": {"r²SCAN+rVV10": 5.8, "PBE0-D3(BJ)": 7.83}}, "atoms_about_M_at_the_top_Å": "B(M) 0.00 0.00 0.00; H(Y) -0.75 -0.79 0.83; O -0.62 0.06 -1.24; O 1.35 -0.34 0.11; H(H) -0.84 0.19 1.21; O(X) -0.32 1.25 0.94; Si -2.17 -0.13 -1.65; P 2.31 -1.51 -0.30; Si -0.70 2.82 1.22; O -3.08 0.50 -0.47; O 2.02 2.59 -0.15; O 0.52 -0.56 3.27; B -0.78 -0.36 3.64; O -0.25 3.74 -0.07; O -2.27 2.94 1.42; O -1.71 -1.34 3.61; O 0.03 3.38 2.51; O -1.15 0.93 3.98", "rates": {"25 °C": {"log10_prefactor_per_s": 10.5, "log10_rate_once_there_per_s": -26.1, "log10_rate_at_1_bar_per_s": -29.5, "its_range_over_the_methods": [-31.2, -29.2], "free_energy_of_reaction_eV": 0.91}, "400 °C": {"log10_prefactor_per_s": 10.5, "log10_rate_once_there_per_s": -5.7, "log10_rate_at_1_bar_per_s": -9.5, "its_range_over_the_methods": [-10.3, -9.4], "free_energy_of_reaction_eV": 1.33}, "900 °C": {"log10_prefactor_per_s": 10.4, "log10_rate_once_there_per_s": 1.1, "log10_rate_at_1_bar_per_s": -2.7, "its_range_over_the_methods": [-3.2, -2.6], "free_energy_of_reaction_eV": 1.9}}}}, {"cell": 2, "atoms_M_and_X": [30, 57], "chosen_for": "a low top", "outcome": "The path has 2 saddles. M and X stay bonded in the products.", "over_the_free_gas_and_the_bare_film_eV": {"before the top": {"r²SCAN+rVV10": 0.13, "r²SCAN": 0.24, "rev-vdW-DF2": 0.2, "PBE0-D3(BJ)": 0.14}, "top": {"r²SCAN+rVV10": 0.85, "r²SCAN": 0.95, "rev-vdW-DF2": 0.87, "PBE0-D3(BJ)": 0.83}, "products": {"r²SCAN+rVV10": 0.57, "r²SCAN": 0.68, "rev-vdW-DF2": 0.54, "PBE0-D3(BJ)": 0.48}}, "barrier_eV": {"r²SCAN+rVV10": 0.72, "r²SCAN": 0.71, "rev-vdW-DF2": 0.67, "PBE0-D3(BJ)": 0.69}, "r²SCAN+rVV10": {"zero-point_energies_to_add_eV": {"before the top": 0.15, "top": 0.13, "products": 0.23}, "top's_imaginary_wavenumber_with_the_rest_of_the_film_held_per_cm": 275, "each_step's_start,_saddle_and_end_over_the_path's_start,_at_the_search's_settings,_eV": [[0.0, 0.67, 0.64], [0.64, 0.67, 0.41]], "bare_film": {"M's_neighbours_Å": "O 1.35, O 1.35, O 1.37", "X's_neighbours_Å": "B 1.35, Si 1.61", "angles_at_X_from_M_degrees": [134], "distances_Å": {"M–X": 1.35}, "Bader_charges": {"M": 2.44, "X": -1.61}, "gap_at_Γ_eV": {"r²SCAN+rVV10": 5.71, "PBE0-D3(BJ)": 7.73}}, "before the top": {"distances_Å": {"M–X": 1.35, "M–Y": 2.64, "Y–H": 0.75, "X–H": 3.1}, "Bader_charges": {"M": 2.44, "X": -1.61, "Y": -0.08, "H": 0.09}, "Y's_neighbours_Å": "H 0.75", "gap_at_Γ_eV": {"r²SCAN+rVV10": 5.76, "PBE0-D3(BJ)": 7.77}}, "top": {"distances_Å": {"M–X": 1.42, "M–Y": 1.39, "Y–H": 0.99, "X–H": 2.3}, "Bader_charges": {"M": 2.36, "X": -1.62, "Y": -0.53, "H": 0.52}, "gap_at_Γ_eV": {"r²SCAN+rVV10": 5.67, "PBE0-D3(BJ)": 7.57}}, "products": {"distances_Å": {"M–X": 1.56, "M–Y": 1.22, "Y–H": 2.2, "X–H": 1.09}, "Bader_charges": {"M": 2.28, "X": -1.54, "Y": -0.65, "H": 0.69}, "Y's_neighbours_Å": "B 1.22", "gap_at_Γ_eV": {"r²SCAN+rVV10": 5.43, "PBE0-D3(BJ)": 7.31}}, "atoms_about_M_at_the_top_Å": "B(M) 0.00 0.00 0.00; H(Y) -0.76 1.06 0.50; O(X) 0.38 -0.77 1.12; O 1.08 0.61 -0.68; O -0.91 -0.69 -0.87; H(H) -0.57 1.29 1.44; Si -2.29 -0.15 -1.46; Si -0.03 -2.23 1.62; Si 1.22 1.99 -1.47; O -0.36 1.74 2.53; O -1.54 -2.58 1.10; O -3.41 0.18 -0.37; O 1.00 -3.38 1.09; O -0.03 -2.26 3.24; O -3.05 2.46 0.95; O 2.68 -2.20 2.22; P -0.77 1.39 3.92", "rates": {"25 °C": {"log10_prefactor_per_s": 12.8, "log10_rate_once_there_per_s": 0.7, "log10_rate_at_1_bar_per_s": -9.1, "its_range_over_the_methods": [-10.8, -8.7], "free_energy_of_reaction_eV": 1.12}, "400 °C": {"log10_prefactor_per_s": 12.4, "log10_rate_once_there_per_s": 7.0, "log10_rate_at_1_bar_per_s": -0.6, "its_range_over_the_methods": [-1.3, -0.4], "free_energy_of_reaction_eV": 1.65}, "900 °C": {"log10_prefactor_per_s": 12.2, "log10_rate_once_there_per_s": 9.1, "log10_rate_at_1_bar_per_s": 2.3, "its_range_over_the_methods": [1.9, 2.4], "free_energy_of_reaction_eV": 2.37}}}}, {"cell": 2, "atoms_M_and_X": [30, 59], "chosen_for": "being typical", "outcome": "The path has one saddle. The products' lowest form is 0.19 eV under the path's own end.", "over_the_free_gas_and_the_bare_film_eV": {"before the top": {"r²SCAN+rVV10": -0.11, "r²SCAN": -0.01, "rev-vdW-DF2": -0.06, "PBE0-D3(BJ)": -0.11}, "top": {"r²SCAN+rVV10": 2.16, "r²SCAN": 2.26, "rev-vdW-DF2": 2.12, "PBE0-D3(BJ)": 2.12}, "products": {"r²SCAN+rVV10": 0.92, "r²SCAN": 1.02, "rev-vdW-DF2": 0.95, "PBE0-D3(BJ)": 0.89}}, "barrier_eV": {"r²SCAN+rVV10": 2.26, "r²SCAN": 2.27, "rev-vdW-DF2": 2.18, "PBE0-D3(BJ)": 2.23}, "r²SCAN+rVV10": {"zero-point_energies_to_add_eV": {"before the top": 0.08, "top": 0.13, "products": 0.25}, "top's_imaginary_wavenumber_with_the_rest_of_the_film_held_per_cm": 1316, "bare_film": {"M's_neighbours_Å": "O 1.35, O 1.35, O 1.37", "X's_neighbours_Å": "B 1.37, Si 1.60", "angles_at_X_from_M_degrees": [138], "distances_Å": {"M–X": 1.37}, "Bader_charges": {"M": 2.44, "X": -1.64}, "gap_at_Γ_eV": {"r²SCAN+rVV10": 5.71, "PBE0-D3(BJ)": 7.73}}, "before the top": {"distances_Å": {"M–X": 1.37, "M–Y": 2.87, "Y–H": 0.75, "X–H": 3.55}, "Bader_charges": {"M": 2.44, "X": -1.64, "Y": 0.01, "H": -0.01}, "Y's_neighbours_Å": "H 0.75", "gap_at_Γ_eV": {"r²SCAN+rVV10": 5.81, "PBE0-D3(BJ)": 7.83}}, "top": {"distances_Å": {"M–X": 1.62, "M–Y": 1.37, "Y–H": 1.09, "X–H": 1.18}, "Bader_charges": {"M": 2.36, "X": -1.53, "Y": -0.54, "H": 0.51}, "gap_at_Γ_eV": {"r²SCAN+rVV10": 5.74, "PBE0-D3(BJ)": 7.75}}, "products": {"distances_Å": {"M–X": 2.45, "M–Y": 1.2, "Y–H": 3.15, "X–H": 0.97}, "Bader_charges": {"M": 2.25, "X": -1.46, "Y": -0.63, "H": 0.66}, "Y's_neighbours_Å": "B 1.20", "gap_at_Γ_eV": {"r²SCAN+rVV10": 5.8, "PBE0-D3(BJ)": 7.81}}, "atoms_about_M_at_the_top_Å": "B(M) 0.00 0.00 0.00; O 0.24 1.33 -0.23; O -0.07 -0.45 1.29; H(Y) 0.81 -0.79 -0.78; H(H) -0.19 -0.90 -1.20; O(X) -1.26 -0.56 -0.85; Si -0.53 -1.85 1.90; Si 0.67 2.50 -1.22; Si -2.67 0.18 -1.23; O -2.03 -2.20 1.34; O -2.39 1.52 -2.04; O -3.55 0.47 0.06; O 0.98 -1.44 -3.49; O -1.70 -1.22 -3.62; O -3.56 -0.89 -2.08", "rates": {"25 °C": {"log10_prefactor_per_s": 11.2, "log10_rate_once_there_per_s": -27.1, "log10_rate_at_1_bar_per_s": -31.0, "its_range_over_the_methods": [-32.8, -30.5], "free_energy_of_reaction_eV": 1.46}, "400 °C": {"log10_prefactor_per_s": 11.1, "log10_rate_once_there_per_s": -5.8, "log10_rate_at_1_bar_per_s": -10.2, "its_range_over_the_methods": [-11.0, -9.9], "free_energy_of_reaction_eV": 1.91}, "900 °C": {"log10_prefactor_per_s": 10.9, "log10_rate_once_there_per_s": 1.2, "log10_rate_at_1_bar_per_s": -3.1, "its_range_over_the_methods": [-3.6, -3.0], "free_energy_of_reaction_eV": 2.52}}}}, {"cell": 2, "atoms_M_and_X": [30, 66], "chosen_for": "being typical", "outcome": "The path has one saddle. M and X stay bonded in the products.", "over_the_free_gas_and_the_bare_film_eV": {"before the top": {"r²SCAN+rVV10": -0.11, "r²SCAN": -0.01, "rev-vdW-DF2": -0.06, "PBE0-D3(BJ)": -0.11}, "top": {"r²SCAN+rVV10": 2.13, "r²SCAN": 2.24, "rev-vdW-DF2": 2.1, "PBE0-D3(BJ)": 2.09}, "products": {"r²SCAN+rVV10": 0.72, "r²SCAN": 0.82, "rev-vdW-DF2": 0.72, "PBE0-D3(BJ)": 0.62}}, "barrier_eV": {"r²SCAN+rVV10": 2.24, "r²SCAN": 2.24, "rev-vdW-DF2": 2.16, "PBE0-D3(BJ)": 2.2}, "r²SCAN+rVV10": {"zero-point_energies_to_add_eV": {"before the top": 0.08, "top": 0.14, "products": 0.27}, "top's_imaginary_wavenumber_with_the_rest_of_the_film_held_per_cm": 1281, "bare_film": {"M's_neighbours_Å": "O 1.35, O 1.35, O 1.37", "X's_neighbours_Å": "B 1.35, Si 1.61", "angles_at_X_from_M_degrees": [149], "distances_Å": {"M–X": 1.35}, "Bader_charges": {"M": 2.44, "X": -1.63}, "gap_at_Γ_eV": {"r²SCAN+rVV10": 5.71, "PBE0-D3(BJ)": 7.73}}, "before the top": {"distances_Å": {"M–X": 1.35, "M–Y": 3.02, "Y–H": 0.75, "X–H": 2.9}, "Bader_charges": {"M": 2.44, "X": -1.63, "Y": 0.0, "H": 0.01}, "Y's_neighbours_Å": "H 0.75", "gap_at_Γ_eV": {"r²SCAN+rVV10": 5.81, "PBE0-D3(BJ)": 7.82}}, "top": {"distances_Å": {"M–X": 1.57, "M–Y": 1.37, "Y–H": 1.1, "X–H": 1.18}, "Bader_charges": {"M": 2.37, "X": -1.52, "Y": -0.53, "H": 0.51}, "gap_at_Γ_eV": {"r²SCAN+rVV10": 5.73, "PBE0-D3(BJ)": 7.74}}, "products": {"distances_Å": {"M–X": 1.62, "M–Y": 1.22, "Y–H": 3.0, "X–H": 1.01}, "Bader_charges": {"M": 2.28, "X": -1.54, "Y": -0.64, "H": 0.72}, "Y's_neighbours_Å": "B 1.22", "gap_at_Γ_eV": {"r²SCAN+rVV10": 5.65, "PBE0-D3(BJ)": 7.57}}, "atoms_about_M_at_the_top_Å": "B(M) 0.00 0.00 0.00; H(Y) 1.00 -0.79 -0.49; O -0.11 -0.15 1.37; O -1.12 -0.18 -0.79; H(H) 1.32 0.25 -0.64; O(X) 0.83 1.28 -0.35; Si -0.53 -1.52 2.08; Si -2.54 0.54 -1.02; Si 0.91 2.74 -1.10; O 0.50 -2.72 1.65; O 1.07 -1.09 -3.33; O -0.17 2.87 -2.30; O 0.65 3.90 -0.03; O 2.40 2.79 -1.73; O 4.07 1.03 -0.60; O 3.02 0.55 -2.95", "rates": {"25 °C": {"log10_prefactor_per_s": 11.0, "log10_rate_once_there_per_s": -26.9, "log10_rate_at_1_bar_per_s": -30.8, "its_range_over_the_methods": [-32.6, -30.1], "free_energy_of_reaction_eV": 1.29}, "400 °C": {"log10_prefactor_per_s": 11.0, "log10_rate_once_there_per_s": -5.8, "log10_rate_at_1_bar_per_s": -10.1, "its_range_over_the_methods": [-10.9, -9.8], "free_energy_of_reaction_eV": 1.81}, "900 °C": {"log10_prefactor_per_s": 10.8, "log10_rate_once_there_per_s": 1.2, "log10_rate_at_1_bar_per_s": -3.1, "its_range_over_the_methods": [-3.5, -2.9], "free_energy_of_reaction_eV": 2.5}}}}, {"cell": 3, "atoms_M_and_X": [30, 58], "chosen_for": "a low top", "outcome": "The path has 2 saddles.", "over_the_free_gas_and_the_bare_film_eV": {"before the top": {"r²SCAN+rVV10": 0.37, "r²SCAN": 0.47, "rev-vdW-DF2": 0.47, "PBE0-D3(BJ)": 0.36}, "top": {"r²SCAN+rVV10": 1.74, "r²SCAN": 1.84, "rev-vdW-DF2": 1.76, "PBE0-D3(BJ)": 1.69}, "products": {"r²SCAN+rVV10": 0.43, "r²SCAN": 0.53, "rev-vdW-DF2": 0.55, "PBE0-D3(BJ)": 0.38}}, "barrier_eV": {"r²SCAN+rVV10": 1.37, "r²SCAN": 1.37, "rev-vdW-DF2": 1.29, "PBE0-D3(BJ)": 1.34}, "r²SCAN+rVV10": {"zero-point_energies_to_add_eV": {"before the top": 0.16, "top": 0.13, "products": 0.28}, "top's_imaginary_wavenumber_with_the_rest_of_the_film_held_per_cm": 1349, "each_step's_start,_saddle_and_end_over_the_path's_start,_at_the_search's_settings,_eV": [[0.0, 1.33, 0.09], [0.09, 0.11, 0.09]], "bare_film": {"M's_neighbours_Å": "O 1.36, O 1.37, O 1.37", "X's_neighbours_Å": "B 1.37, Si 1.62", "angles_at_X_from_M_degrees": [129], "distances_Å": {"M–X": 1.37}, "Bader_charges": {"M": 2.43, "X": -1.61}, "gap_at_Γ_eV": {"r²SCAN+rVV10": 5.61, "PBE0-D3(BJ)": 7.63}}, "before the top": {"distances_Å": {"M–X": 1.37, "M–Y": 2.16, "Y–H": 0.74, "X–H": 2.25}, "Bader_charges": {"M": 2.44, "X": -1.62, "Y": -0.07, "H": 0.07}, "Y's_neighbours_Å": "H 0.74", "gap_at_Γ_eV": {"r²SCAN+rVV10": 5.67, "PBE0-D3(BJ)": 7.68}}, "top": {"distances_Å": {"M–X": 1.56, "M–Y": 1.36, "Y–H": 1.05, "X–H": 1.26}, "Bader_charges": {"M": 2.38, "X": -1.53, "Y": -0.53, "H": 0.51}, "gap_at_Γ_eV": {"r²SCAN+rVV10": 5.67, "PBE0-D3(BJ)": 7.68}}, "products": {"distances_Å": {"M–X": 2.36, "M–Y": 1.18, "Y–H": 2.3, "X–H": 0.99}, "Bader_charges": {"M": 2.27, "X": -1.48, "Y": -0.65, "H": 0.69}, "Y's_neighbours_Å": "B 1.18", "gap_at_Γ_eV": {"r²SCAN+rVV10": 5.66, "PBE0-D3(BJ)": 7.67}}, "atoms_about_M_at_the_top_Å": "B(M) 0.00 0.00 0.00; H(Y) -0.46 -1.24 -0.33; O -1.08 0.75 0.46; O 1.14 -0.09 0.81; H(H) -0.22 -0.81 -1.26; O(X) 0.33 0.29 -1.50; Si 1.94 -1.25 1.60; Si -1.39 1.91 1.52; Si -0.13 1.39 -2.60; O 1.66 -2.65 0.88; O -0.46 2.77 -1.79; O -1.69 -2.63 1.39; O -1.05 -1.72 -2.93; O -1.41 0.98 -3.48; O -2.24 -3.07 -1.16; Si -1.49 -3.69 0.16; O 0.03 -4.00 -0.21; O 1.12 1.69 -3.57", "rates": {"25 °C": {"log10_prefactor_per_s": 12.9, "log10_rate_once_there_per_s": -10.3, "log10_rate_at_1_bar_per_s": -24.2, "its_range_over_the_methods": [-25.8, -23.4], "free_energy_of_reaction_eV": 1.01}, "400 °C": {"log10_prefactor_per_s": 12.4, "log10_rate_once_there_per_s": 2.2, "log10_rate_at_1_bar_per_s": -7.2, "its_range_over_the_methods": [-7.9, -6.8], "free_energy_of_reaction_eV": 1.5}, "900 °C": {"log10_prefactor_per_s": 12.2, "log10_rate_once_there_per_s": 6.3, "log10_rate_at_1_bar_per_s": -1.4, "its_range_over_the_methods": [-1.8, -1.2], "free_energy_of_reaction_eV": 2.17}}}}], "run_times": ["r²SCAN+rVV10 relaxation of the film alone, in VASP, 3 runs (113 atoms): 338 to 734 s each on 16 vCPUs (AMD EPYC, Intel Xeon).", "a search for the reaction's paths with the learned potential PET-MAD and D3(BJ), 3 runs (115 atoms): 2,526 to 3,243 s each on 8 vCPUs (AMD EPYC).", "r²SCAN+rVV10 search for the saddle and its two sides, in VASP, with the learned potential PET-MAD choosing the steps, 6 runs (115 atoms): 2,342 to 5,859 s each on 16 vCPUs (AMD EPYC).", "r²SCAN+rVV10 relaxation of the products, in VASP, with the learned potential PET-MAD choosing the steps, 6 runs (115 atoms): 226 to 1,127 s each on 16 vCPUs (AMD EPYC, Intel Xeon).", "single points in r²SCAN+rVV10, then rev-vdW-DF2, then r²SCAN, then PBE0-D3(BJ), in VASP, 22 runs (2 to 115 atoms): 162 to 2,168 s each on 16 vCPUs (AMD EPYC, Intel Xeon).", "r²SCAN+rVV10 vibrations of the reacting atoms, by finite differences, in VASP, 24 runs (113 to 115 atoms): 616 to 1,802 s each on 16 vCPUs (AMD EPYC, Intel Xeon).", "r²SCAN+rVV10 single points with no spin, opposed spins and as a triplet, in VASP, 12 runs (115 atoms): 673 to 3,392 s each on 16 vCPUs (AMD EPYC, Intel Xeon).", "r²SCAN+rVV10 relaxation of the film once the gas is taken out, in VASP, with the learned potential PET-MAD choosing the steps, 6 runs (113 atoms): 195 to 577 s each on 16 vCPUs (AMD EPYC, Intel Xeon).", "r²SCAN+rVV10 relaxation and vibrations of the free gas, in VASP (2 atoms): 198 s on 16 vCPUs (AMD EPYC)."]}